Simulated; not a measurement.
{"formula": "PtInSb", "space_group": "P4/nmm", "property": "orbital make-up of the electronic states", "method": {"name": "r²SCAN, with Löwdin's projections of the states", "program": "our DFT code", "known_error": "In our tests on 61 crystals, our DFT code and VASP agreed within 0.05 eV on a centre and 1 point on a share nine times in ten, but another choice of orbitals often changes a share by 10 to 60% of itself, and typically moves a centre by 0.1 eV, or by 0.3 for an early metal's d and 0.7 for a metal's p."}, "notes": ["Our DFT code projects the states on free atoms' orbitals, made orthogonal by Löwdin's method, and our own script averages over energy, so counts and shares are approximate.", "A shell's centre is the mean energy of the middle 80% of its filled states, over all its element's atoms, and its marks are the means around their 10% and 90% points. Its count includes its share of the bonds, so a formally empty shell has one too.", "Energies are from the Fermi level, and states are counted down to −12 eV, or −17 for In 5s, In 5p, Sb 5s and Sb 5p. A shell may have gaps between its marks, so its centre is a mean and needn't be a level. Weight in a distant band can pull a mark far out, and the centre too.", "Densities of states are of both spins, and are converged to about 5%, except beside narrow peaks and in dips. Those at the Fermi level are averaged over about 0.1 eV, so beside a steep edge they take in its tail.", "The rest of the states lies in shells that aren't named, such as most elements' outer s, or in no orbital, as between the atoms. Most metals' empty p shells aren't projected on, so their neighbours' counts and shares take in part of that weight.", "These states are calculated without spin–orbit coupling, which would split In 5p, Pt 5d and Sb 5p."], "structure": {"origin_choice": 2, "cell": {"a": 4.602, "c": 6.433}, "sites": [["Pt", "2c", 0.25, 0.25, 0.2518], ["In", "2a", 0.75, 0.25, 0], ["Sb", "2b", 0.75, 0.25, 0.5]], "relaxed_in": "r²SCAN", "starting_structure": "a calculated one from the Alexandria database"}, "values": {"filled_shells": {"Pt 5d": {"electrons_per_atom": 9.0, "centre_eV": -3.87, "lower_mark_eV": -5.6, "upper_mark_eV": -2.1}, "In 5s": {"electrons_per_atom": 1.1, "centre_eV": -6.15, "lower_mark_eV": -8.8, "upper_mark_eV": -2.1}, "In 5p": {"electrons_per_atom": 2.0, "centre_eV": -3.83, "lower_mark_eV": -8.8, "upper_mark_eV": -0.8}, "Sb 5s": {"electrons_per_atom": 1.7, "centre_eV": -9.54, "lower_mark_eV": -12.2, "upper_mark_eV": -2.3}, "Sb 5p": {"electrons_per_atom": 3.1, "centre_eV": -4.14, "lower_mark_eV": -7.8, "upper_mark_eV": -0.8}}, "states_at_the_fermi_level_per_eV_per_atom": 0.45, "mean_states_per_eV_per_atom_in_ranges_from_the_fermi_level": {"−1.5 to 0 eV": 0.38, "−0.3 to 0 eV": 0.41, "0 to 0.3 eV": 0.42, "0 to 1.5 eV": 0.34}, "shares_at_the_fermi_level_percent": {"Sb 5p": 38, "Pt 5d": 20, "In 5p": 20, "Sb 5s": 8, "In 5s": 7, "the rest": 6}, "states_at_the_fermi_level_per_eV_per_atom_of_its_element": {"Pt 5d": 0.27, "In 5s": 0.095, "In 5p": 0.27, "Sb 5s": 0.11, "Sb 5p": 0.51}}, "ground_state": {"method": "r²SCAN", "program": "our DFT code", "energy_above_hull_meV_per_atom": 138, "magnetic_order": "none"}, "notes_on_the_results": {"notes": ["Within 1.5 eV of the Fermi level the density of states, per eV and atom and averaged over about 0.1 eV, is highest (0.50) at the lower end of that range. Within 1.5 eV of the Fermi level it is lowest (0.26) at −0.50 eV."]}, "run_times": {"this_property": ["Our DFT code, r²SCAN single point with density of states (6 atoms, 384 k-points, 1,960-point k-mesh for the density of states): 57 s on 4 vCPUs (Intel Xeon)."]}}